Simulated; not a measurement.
{"formula": "Cs3Nb2Cl9", "space_group": "P6_3/mmc", "property": "band gap", "method": {"name": "HSE06, without phonons or spin–orbit coupling", "program": "dft", "known_error": "In our one test on a magnet of a 4d or 5d metal HSE06's gap was about 2 eV wider than the measured one, and in 44 magnetic insulators of 3d metals it missed by 0.7 eV on average."}, "notes": ["Whether the gap is direct is judged in the zone of the magnetic cell, which is twice as large as the crystal's primitive cell and folds its bands.", "An atomic sphere holds only a third to three quarters of a 4d or 5d ion's spin.", "The remaining notes are on the crystal's structure and ground state.", "r²SCAN+rVV10 can choose the wrong magnetic order, or give one to a crystal that really has none."], "structure": {"cell": {"a": 7.352, "c": 17.286}, "sites": [["Cs", "2b", 0, 0, 0.25], ["Cs", "4f", "1/3", "2/3", 0.0753], ["Nb", "4f", "1/3", "2/3", 0.6736], ["Cl", "6h", 0.4959, 0.9918, 0.25], ["Cl", "12k", 0.1747, 0.3494, 0.5943]], "relaxed_in": "r²SCAN+rVV10", "starting_structure": "a calculated one from the Materials Cloud three-dimensional crystals database, as copied in the data set Massive Atomic Diversity"}, "values": {"band_gap_eV": 1.29, "gap_type": "indirect, but nearly direct", "least_direct_gap_eV": 1.32, "sizes_of_the_largest_moments_within_atomic_spheres_μB": {"Nb": 0.55}}, "ground_state": {"method": "r²SCAN+rVV10", "program": "dft", "energy_above_hull_meV_per_atom": 0, "band_gap_eV": 0.79, "magnetic_order": "antiferromagnetic"}, "run_times": {"this_property": ["HSE06 single point with band energies (56 atoms, 4 k-points, bands at 3 k-points, spin-polarised): 77 s on 32 vCPUs (AMD EPYC)."]}}